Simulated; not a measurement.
{"formula": "Sr3Y2Ge3O12", "space_group": "Ia-3d", "property": "band gap under pressure", "method": {"name": "r²SCAN, from cells of slightly less and more volume with the shape and atoms relaxed, at 0 K", "program": "dft", "known_error": "In our tests of r²SCAN on nine mostly stiff crystals without moments, the gap's dE/d ln V was on average 1.0 eV from the measured one and its dE/dP 7 meV per GPa, though a soft crystal's error per GPa can be many times that."}, "notes": ["The remaining notes are on the crystal's structure and ground state.", "The gap in r²SCAN is typically 20 to 30% too narrow, by our tests."], "structure": {"cell": {"a": 13.113}, "sites": [["Sr", "24c", 0.125, 0, 0.25], ["Y", "16a", 0, 0, 0], ["Ge", "24d", 0.375, 0, 0.25], ["O", "96h", 0.0395, 0.0518, 0.659]], "relaxed_in": "r²SCAN", "starting_structure": "a calculated one from the Materials Project"}, "values": {"gap_slope_with_pressure_meV_per_GPa": 38.7, "gap_slope_with_log_volume_eV": -4.38, "least_direct_gap_slope_with_log_volume_eV": -4.38, "hydrostatic_bulk_modulus_GPa": 113}, "ground_state": {"method": "r²SCAN", "program": "dft", "energy_above_hull_meV_per_atom": 0, "band_gap_eV": 3.89, "magnetic_order": "none"}, "notes_on_the_results": {"notes": ["With 2% less and more volume (steps of 0.02 in ln V), and the shape and atoms relaxed, the pressure changes by +2.37 and −2.16 GPa, which is a bulk modulus of 113 GPa.", "The r²SCAN gap changes by +87 meV when squeezed and by −88 meV when stretched, so dE/d ln V is −4.38 eV and dE/dP is 38.7 meV per GPa.", "The gap stays direct, so the least direct gap has nearly the same slope."]}, "run_times": {"this_property": ["r²SCAN relaxation in a fixed cell, 3 runs (80 atoms, 32 k-points): from 34 s (1 step) to 59 s (4 steps) on 16 vCPUs (AMD EPYC), summing to 2.5 min.", "r²SCAN single point with band energies, 3 runs (80 atoms, 2×2×2 k-mesh, bands at 16 k-points): 33 to 40 s each on 16 vCPUs (AMD EPYC), summing to 1.8 min.", "Together these used 69 vCPU-minutes."]}}